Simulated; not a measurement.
{"step": "dmbd* → CH3C(CH2)C(CH2)CH2* + H*", "abbreviations": {"dmbd": "2,3-dimethylbutadiene, C6H10"}, "face": "CsCl-type RuSi(110)", "about": "Part of a network of reactions for the thermal atomic layer deposition of RuSi on itself. The slab was cut from the crystal at rev-vdW-DF2's lattice (a = 2.931 Å), and is 6.3 Å thick, with its lowest 50% of atoms held and Ru and Si outermost. In rev-vdW-DF2 it had the lowest surface energy of 8 endings of 5 low-index faces that aren't polar, each in its smallest cell, at chemical potentials midway between those of the film's equilibria with its two neighbouring solids. In rev-vdW-DF2's tests of this slab with Cl, CO and an adatom, a finer k-mesh than the energies' moved an energy of adsorption by up to 0.03 eV (1.5%), a wider cell (where the site was the same) by 0.02 eV (1.1%), and more held layers by 0.04 eV (2.2%), where the percentages are of those energies' mean size. The film is taken to be this form of the crystal, though it may grow in another, or be amorphous.", "method": "Plane-wave PAW DFT in our DFT code. rev-vdW-DF2 made the structures and vibrations, from starts that learned potentials proposed, and r²SCAN+rVV10, optB88-vdW and RPBE are single points on those structures. optB88-vdW is close kin to rev-vdW-DF2, so their agreement shows little, and RPBE has no dispersion, so it binds large fragments too weakly. A star marks what is adsorbed. Each fragment is alone in its cell on a clean face, where a film that grows is crowded and rough. Energies are electronic, with no zero-point energy unless they say so. The slab is Ru32Si32, with its lowest 32 atoms held, in a cell of 0.97 nm² by 22.5 Å, with a dipole correction. Its k-mesh is 2×2 shifted for structures and 3×3 for energies, which are extrapolated from a Gaussian smearing of 0.2 eV. Each energy had a search for lower electronic states. rev-vdW-DF2's also tested for a magnet, and the other methods have spin only where it found one. Wavenumbers are with the slab held still, so by the reduced mass the stretch of a bond to one of its atoms is too low, by up to about half where that atom is much the lighter. Reactants and products are each at their lowest found, and apart, from runs that aren't among those timed here. Free molecules and solids were relaxed in rev-vdW-DF2 too, in cells and meshes of their own, and each method has one cutoff for them and the slab. Atoms count as bonded within 1.22 times the sum of their covalent radii plus 0.1 Å, and hollows of different stacking aren't told apart.", "search": "The learned potential PET-MAD began 18 scans and 40 guesses with the bonds half made, and refined the lowest, which it also tried at 24 other places. Another learned potential climbed from 32 copies of the lowest tops. DFT tried 2 of the lowest paths, and a lower one may exist. Moves between sites and conformers are taken to be faster than the step. One calculator jumped between all these structures, which is the likely cause of any warning on its trajectory's energy.", "known_errors": ["Against 15 barriers of small molecules on Ru, Rh, Ir and NiAl, derived from measurements (three are those of functionals that match molecular beams, one of them RPBE), the mean absolute error was 0.41 eV (46% of the mean size) in rev-vdW-DF2, 0.50 (55%) in r²SCAN+rVV10, 0.35 (39%) in optB88-vdW and 0.16 (18%) in RPBE. On average rev-vdW-DF2 put the 7 from the gas 0.56 eV (77%) too low, the 5 splittings on the surface 0.29 eV (31%) too low and the 3 recombinations 0.28 eV (22%) too high. In rev-vdW-DF2, 29 differences between them of over 0.2 eV (0.87 on average) were 58% off, and 86% had the right sign. So rev-vdW-DF2 missed our pass mark (0.2 eV and 25%, with differences under 50% off and 85% right in sign). RPBE met it. Trends between faces are barely tested. No measured case had a halogen, a precursor or a large ligand, or was on Mo or a silicide.", "A random 162 steps were searched again on PET-MAD alone, about three times as hard and from another seed. In rev-vdW-DF2 its top was over 0.1 eV lower (about 14% of a typical barrier) in 24, and that much higher in 11. Only 10 of the lower ones were converged saddles that lead to the products, and those were at most 0.5 eV lower.", "As a test of the program alone, VASP made r²SCAN+rVV10 single points on the same structures for 1099 steps of smaller fragments without spin. Its barriers differed from our DFT code's by a mean 0.004 eV (0.6% of their mean size), and by at most 0.03."], "outcome": "The top is a saddle that was converged on DFT's forces, with a negative curvature along its mode. DFT relaxations from its two sides gave the structures before and after it. Those could stop at 0.05 eV/Å, so either may be a shelf and no true minimum.", "top_above_the_reactants_eV": {"rev-vdW-DF2": 0.89, "r²SCAN+rVV10": 0.95, "optB88-vdW": 0.88, "RPBE": 0.92, "range": "0.07 eV, 8% of their mean size (0.07 eV without RPBE)"}, "top_above_the_free_molecule_eV": {"rev-vdW-DF2": -0.62, "r²SCAN+rVV10": -0.68, "optB88-vdW": -0.54, "RPBE": 1.02, "range": "1.70 eV, 238% of their mean size (0.14 eV without RPBE)", "signs": "differ, but only by RPBE's"}, "reaction_energy_eV": {"rev-vdW-DF2": 0.6, "r²SCAN+rVV10": 0.63, "optB88-vdW": 0.6, "RPBE": 0.74, "range": "0.14 eV, 22% of their mean size (0.03 eV without RPBE)", "signs": "agree"}, "rates": {"about": "By transition-state theory, at kT/h over the highest in free energy of the top and the two sides, with no tunnelling, diffusion or count of equivalent paths. Where two fragments meet, a constant is per site, and is to be multiplied by both coverages. The adsorbate's atoms vibrate harmonically on a rigid slab, with imaginary modes and those under 50 cm⁻¹ raised to that, which understates the entropy of what is loosely bound.", "°C": [200, 300, 400], "forward": {"rev-vdW-DF2_zero_point_change_to_the_top_eV": -0.2, "rev-vdW-DF2_prefactor_over_the_top_at_300_°C_per_s": "7.4e+12", "log10_rate_constant_per_s": {"rev-vdW-DF2": [5.4, 6.7, 7.7], "r²SCAN+rVV10": [4.7, 6.2, 7.3], "optB88-vdW": [5.5, 6.9, 7.8], "RPBE": [5.1, 6.5, 7.5], "range": [0.8, 0.7, 0.5], "range_without_RPBE": [0.8, 0.7, 0.5]}}, "backward": {"rev-vdW-DF2_zero_point_change_to_the_top_eV": -0.06, "rev-vdW-DF2_prefactor_over_the_top_at_300_°C_per_s": "1.1e+13", "log10_rate_constant_per_s": {"rev-vdW-DF2": [10.5, 10.9, 11.3], "r²SCAN+rVV10": [10.2, 10.7, 11.1], "optB88-vdW": [10.6, 11.1, 11.4], "RPBE": [11.7, 11.9, 12.1], "range": [1.5, 1.2, 1.0], "range_without_RPBE": [0.4, 0.4, 0.3]}}, "from_the_gas": {"about": "Of an ideal gas that is trapped at every collision, and then either leaves or takes this step, on 15 sites a nm².", "collisions_per_site_and_s_at_10_Pa": [8900.0, 8100.0, 7500.0], "log10_chance_per_collision": {"rev-vdW-DF2": [0.0, -0.1, -0.4], "r²SCAN+rVV10": [0.0, 0.0, -0.2], "optB88-vdW": [0.0, -0.3, -0.9], "RPBE": [-15.5, -13.7, -12.5], "range": [15.5, 13.7, 12.3], "range_without_RPBE": [0.0, 0.3, 0.7]}}}, "in_rev-vdW-DF2": {"apart": {"dmbd*": "C to 1 Ru (×4)", "CH3C(CH2)C(CH2)CH2*": "C to 1 Ru (×4); C to 1 Si", "H*": "H to 1 Ru"}, "along_the_path": {"before": {"eV_against_the_top_on_the_structures_mesh": -0.9, "parting_C5–H6_Å": 1.1, "bonded": "C to 1 Ru (×4)"}, "top": {"eV_against_the_top_on_the_structures_mesh": 0.0, "parting_C5–H6_Å": 1.7, "bonded": "C to 1 Ru (×2); H to 1 Ru"}, "after": {"eV_against_the_top_on_the_structures_mesh": -0.15, "parting_C5–H6_Å": 2.76, "bonded": "C to 1 Ru (×3); H to 1 Ru"}}, "at_the_top": {"bonds_to_the_slab_Å": {"C1–Ru(s)": [2.24], "H6–Ru(s)": [1.78], "C10–Ru(s)": [2.29]}, "own_bonds_Å": {"C1–C4": 1.46, "C4–C5": 1.39, "C4–C9": 1.48, "C9–C10": 1.41, "C9–C13": 1.51}, "bader_charge_e": -0.31, "bader_charges_e": {"C1": -0.15, "C4": -0.01, "C5": -0.07, "C9": -0.06, "C10": -0.13, "C13": 0.02}, "work_function_eV": {"clean": 5.14, "with_it": 4.35}, "d_band_centre_of_the_bonded_atoms_when_clean_eV": -1.33, "largest_move_of_a_slab_atom_Å": 0.22, "wavenumbers_cm-1": "527i 68 99 117 166 264 289 329 338 404 422 450 463 481 522 593 686 692 732 763 852 901 925 955 980 987 1003 1035 1134 1177 1300 1317 1353 1368 1417 1429 1451 1465 1505 2912 2962 2993 3014 3025 3050 3059 3102 3148", "structure_Å": "C1 0.00 0.00 2.18; H2 0.75 0.71 2.53; H3 -1.00 0.35 2.46; C4 0.30 -1.37 2.57; C5 1.60 -1.72 2.95; H6 2.46 -2.03 1.51; H7 1.83 -2.70 3.35; H8 2.30 -0.92 3.20; C9 -0.75 -2.41 2.49; C10 -2.11 -2.08 2.30; H11 -2.44 -1.05 2.45; H12 -2.84 -2.83 2.61; C13 -0.42 -3.79 3.00; H14 0.48 -4.23 2.54; H15 -0.23 -3.72 4.09; H16 -1.25 -4.48 2.84; Ru(s) -0.06 0.08 -0.06; Ru(s) 3.23 -2.31 -0.06; Ru(s) -1.72 -2.36 0.06"}}, "notes": ["No barrier was sought between the gas and its adsorbed state."], "run_times": ["a search for a fragment's poses with the learned potential PET-MAD (80 atoms): 522 s on 16 vCPUs (Intel Xeon).", "a search for a step's saddles with the learned potential PET-MAD (80 atoms): 896 s on 16 vCPUs (Intel Xeon).", "rev-vdW-DF2 search for a saddle and its ends in our DFT code, with the learned potential PET-MAD choosing the steps (80 atoms): 397 s on 16 vCPUs (AMD EPYC).", "rev-vdW-DF2 relaxation of a slab in our DFT code (64 atoms): 22 s on 16 vCPUs (AMD EPYC).", "rev-vdW-DF2 single point on a slab in our DFT code, with a search for lower electronic states, 3 runs (64 to 80 atoms): 13 to 168 s each on 16 vCPUs (AMD EPYC).", "r²SCAN+rVV10 single point on a slab in our DFT code, with a search for lower electronic states, 2 runs (64 to 80 atoms): 57 to 89 s each on 16 vCPUs (AMD EPYC).", "optB88-vdW single point on a slab in our DFT code, with a search for lower electronic states, 2 runs (64 to 80 atoms): 25 to 30 s each on 16 vCPUs (AMD EPYC).", "RPBE single point on a slab in our DFT code, with a search for lower electronic states, 2 runs (64 to 80 atoms): 15 to 39 s each on 16 vCPUs (AMD EPYC, Intel Xeon).", "searches for saddles and their ends with a learned potential, and not DFT (80 atoms): 22 s on one shared H100.", "rev-vdW-DF2 force constants of an adsorbate by finite differences in our DFT code, 3 runs (80 atoms): 283 to 413 s each on 16 vCPUs (AMD EPYC)."]}